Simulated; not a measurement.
{"formula": "Ba(OH)2·H2O", "space_group": "Pmc2_1", "property": "Seebeck coefficient against doping and temperature", "of": {"carriers": "holes"}, "method": {"name": "Boltzmann equation at a constant relaxation time, on r²SCAN's bands with spin–orbit coupling and without rVV10", "program": "The DFT code and BoltzTraP2 26.3.1", "known_error": "In our only tests with gaps over 1 eV in r²SCAN, on three oxides and TiCoSb, whose gaps reach 2.2 eV, it fell short of all 14 measured coefficients, typically by a third."}, "notes": ["BoltzTraP2 interpolated the bands from 260 k-points that symmetry leaves distinct, and misses further points near the edges by about 1 meV.", "Each mass is that of one parabolic band with as many holes and the same conductivity or Seebeck coefficient.", "The values without an axis are for grains of all orientations side by side.", "While one sign of carrier conducts, the coefficient depends on how the relaxation time changes with energy, and not on its length. The second set of values has scattering in proportion to the density of states, which in doped crystals missed measurements by more, nearly always falling short, and sometimes had the wrong sign.", "Doping only moves the Fermi level in the static crystal's bands, which is crude at 10²¹ per cm³. Phonon drag and polarons are left out, and whether the crystal can be so doped or so heated isn't calculated.", "The remaining notes are on the crystal's structure and ground state.", "The gap in r²SCAN+rVV10 is typically 20 to 30% too narrow, by our tests."], "caution": "Some of these results are doubtful; see the notes after them.", "structure": {"cell": {"a": 3.914, "b": 6.259, "c": 6.77}, "sites": [["Ba", "2a", 0, 0.1503, 0], ["O", "2a", 0, 0.2925, 0.3934], ["O", "2b", 0.5, 0.0613, 0.7176], ["O", "2b", 0.5, 0.4717, 0.0336], ["H", "2b", 0.5, 0.1916, 0.6407], ["H", "2b", 0.5, 0.4843, 0.1759], ["H", "4c", 0.2004, 0.3732, 0.448]], "relaxed_in": "r²SCAN+rVV10", "starting_structure": "a calculated one from the Materials Project"}, "values": {"net_doping_per_cm3": [1e+18, 1e+19, 1e+20, 1e+21], "seebeck_coefficient_microvolt_per_K": {"300 K": [740, 542, 347, 178], "600 K": [840, 642, 444, 251], "900 K": [871, 673, 474, 276]}, "seebeck_coefficient_with_scattering_by_density_of_states_microvolt_per_K": {"300 K": [643, 445, 252, 91], "600 K": [774, 576, 379, 197], "900 K": [835, 636, 439, 246]}, "seebeck_coefficient_by_axis_microvolt_per_K": {"a": {"300 K": [740, 542, 348, 179], "600 K": [840, 642, 444, 250], "900 K": [870, 672, 474, 275]}, "b": {"300 K": [691, 493, 298, 125], "600 K": [792, 593, 396, 205], "900 K": [851, 653, 455, 261]}, "c": {"300 K": [746, 548, 353, 183], "600 K": [845, 647, 449, 255], "900 K": [874, 676, 477, 279]}}, "conductivity_over_relaxation_time_1e18_per_ohm_m_s": {"300 K": [0.0089, 0.089, 0.87, 7.8], "600 K": [0.0066, 0.066, 0.65, 6.2], "900 K": [0.0054, 0.054, 0.53, 5.2]}, "conductivity_over_relaxation_time_by_axis_1e18_per_ohm_m_s": {"a": {"300 K": [0.014, 0.14, 1.4, 13], "600 K": [0.011, 0.11, 1.1, 10], "900 K": [0.0087, 0.087, 0.87, 8.4]}, "b": {"300 K": [0.0015, 0.015, 0.14, 1.0], "600 K": [0.00072, 0.0072, 0.071, 0.61], "900 K": [0.00049, 0.0049, 0.049, 0.46]}, "c": {"300 K": [0.011, 0.11, 1.1, 9.6], "600 K": [0.0083, 0.083, 0.82, 7.9], "900 K": [0.0069, 0.069, 0.68, 6.7]}}, "fermi_level_below_the_valence_band_top_eV": {"300 K": [-0.15, -0.09, -0.03, 0.04], "600 K": [-0.38, -0.26, -0.14, -0.01], "900 K": [-0.62, -0.44, -0.26, -0.08]}, "conductivity_mass_in_electron_masses": {"300 K": [3.2, 3.2, 3.2, 3.6], "600 K": [4.3, 4.3, 4.3, 4.5], "900 K": [5.3, 5.3, 5.3, 5.4]}, "seebeck_mass_in_electron_masses": {"300 K": [6.7, 6.8, 6.9, 7.9], "600 K": [7.3, 7.3, 7.4, 7.4], "900 K": [6.2, 6.2, 6.2, 6.0]}, "highest_power_factor_over_relaxation_time_1e10_W_per_m_K2_s": {"300 K": 25, "600 K": 39, "900 K": 40}, "doping_at_that_power_factor_per_cm3": {"300 K": 1e+21, "600 K": 1e+21, "900 K": 1e+21}, "seebeck_coefficient_at_that_power_factor_microvolt_per_K": {"300 K": 178, "600 K": 251, "900 K": 276}, "gap_of_these_bands_eV": 4.98}, "ground_state": {"method": "r²SCAN+rVV10", "program": "dft", "energy_above_hull_meV_per_atom": 0, "magnetic_order": "none"}, "notes_on_the_results": {"notes": ["The bands have a gap of 4.98 eV, against a gap of 5.00 eV without spin–orbit coupling.", "Within 0.3 eV of their top, the valence bands have maxima at the zone-boundary point k = (0.5, 0.5, 0) (one valley), at the zone-boundary point k = (0, 0.5, 0) (one valley, 0.01 eV lower), at Γ (one valley, 0.13 eV lower), at a point near k = (0.28, 0.47, 0.5) (2 valleys, 0.13 eV lower) and further off at other points. Here k is in the reciprocal axes of the conventional cell. Valleys with a barrier of under 15 meV between them count as one.", "The highest power factor is sought among the dopings of 10¹⁷ to 10²¹ per cm³ that give the coefficient the carriers' own sign, and leave the Fermi level within 0.5 eV of the gap. At 300, 600 and 900 K it is still rising at one of those limits."]}, "run_times": {"this_property": ["r²SCAN single point, 2 runs (16 atoms): 8 s (54 k-points) and 21 s (224 k-points) on 4 vCPUs (AMD EPYC).", "r²SCAN single point with band energies (16 atoms, 54 k-points, bands at 87 k-points): 9 s on 16 vCPUs (AMD EPYC).", "r²SCAN single point with band energies, 2 runs (16 atoms, 54 k-points): 9 s (bands at 7 k-points) and 13 s (bands at 26 k-points) on 4 vCPUs (AMD EPYC).", "r²SCAN+SOC single point with band energies, 3 runs (16 atoms, 54 k-points): from 16 s (bands at 29 k-points) to 44 s (bands at 211 k-points) on 16 vCPUs (Intel Xeon), summing to 77 s.", "BoltzTraP2, band interpolation and Boltzmann transport (16 atoms, 20 bands, 260 irreducible k-points): 7 s on 4 vCPUs (AMD EPYC).", "BoltzTraP2, band interpolation and search for valleys (16 atoms, 20 bands, 260 irreducible k-points): 3 s on 4 vCPUs (AMD EPYC).", "Together these used 27 vCPU-minutes."]}}